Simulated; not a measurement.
{"formula": "Cs2KAgO2", "space_group": "Pnnm", "property": "spin–orbit splittings at the band edges", "method": {"name": "r²SCAN with spin–orbit coupling", "program": "dft", "known_error": "In our tests on 11 semiconductors with no atom heavier than tellurium, r²SCAN's split-off energies were typically 5% under the measured ones (in Carrier and Wei, arXiv:cond-mat/0403409), while its gaps are usually too narrow, and its spin splittings have had only one test against measurement (Sakano et al., arXiv:1205.3005)."}, "notes": ["The bands, and so the gap, were made self-consistent with spin–orbit coupling, with no atom moved.", "The crystal has an inversion, which with time reversal keeps every level twofold, so no band's spins are split.", "Coordinates of k are in the reciprocal axes of the conventional cell.", "The remaining notes are on the crystal's structure and ground state.", "r²SCAN+rVV10 puts Cu's and Ag's filled d levels too high, so such a compound's gap is typically 0.8 to 1.5 eV too narrow, and can close."], "structure": {"cell": {"a": 6.346, "b": 11.361, "c": 4.189}, "sites": [["Cs", "4g", 0.3604, 0.2523, 0], ["K", "2a", 0, 0, 0], ["Ag", "2c", 0, 0.5, 0], ["O", "4g", 0.264, 0.6006, 0]], "relaxed_in": "r²SCAN+rVV10", "starting_structure": "a calculated one, made by putting other elements into a structure from the Materials Project or the Crystallography Open Database and relaxing it with the learned potential PET-OMat"}, "values": {"r²SCAN_gap_without_the_coupling_eV": 2.26, "r²SCAN_gap_with_the_coupling_eV": 2.25, "valence_top_at": "zone-boundary point k = (0, 0.5, 0.5)", "conduction_bottom_at": "Γ", "valence_spin_splitting_meV": 0, "valence_spin_splitting_coefficient_α_eV_Å": 0, "conduction_spin_splitting_meV": 0, "conduction_spin_splitting_coefficient_α_eV_Å": 0}, "ground_state": {"method": "r²SCAN+rVV10", "program": "dft", "energy_above_hull_meV_per_atom": 48, "magnetic_order": "none"}, "notes_on_the_results": {"notes": ["Without the coupling, neither edge is a threefold level that lies clear of the other bands, so no split-off energy is given."]}, "run_times": {"this_property": ["r²SCAN single point, 2 runs (12 atoms): 11 s (30 k-points) and 22 s (120 k-points) on 4 vCPUs (Intel Xeon).", "r²SCAN single point with band energies (12 atoms, 30 k-points, bands at 73 k-points): 12 s on 16 vCPUs (Intel Xeon).", "r²SCAN single point with band energies, 2 runs (12 atoms, 30 k-points): 15 s (bands at 15 k-points) and 20 s (bands at 34 k-points) on 4 vCPUs (Intel Xeon).", "r²SCAN+SOC single point with band energies (12 atoms, 30 k-points, with a search for the band edges over many further k-points): 12 s on 16 vCPUs (Intel Xeon).", "Together these used 11 vCPU-minutes."]}}